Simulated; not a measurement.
{"formula": "C5H10Cl2CuN4", "space_group": "P-1", "property": "band gap", "method": {"name": "HSE06, without phonons or spin–orbit coupling", "program": "dft", "known_error": "In our tests on 44 magnetic insulators of 3d metals, HSE06 missed the measured gap, mostly an edge of absorption, by 0.7 eV on average, and was usually too wide."}, "notes": ["The least direct gap is taken within one spin.", "HSE06's band edges were sought on its k-mesh, at points where the ground state's bands lie at or near their edges, and where its own levels pointed to a narrower gap. So a place that symmetry doesn't fix is usually taken from those bands, and is only rough.", "Excitations within a partly filled d shell can absorb light far below this gap.", "Coordinates of k are in the reciprocal axes of the conventional cell.", "The remaining notes are on the crystal's structure and ground state.", "r²SCAN binds monovalent Cu in halides too weakly against divalent Cu and the metal, by 0.3 to 0.5 eV for each Cu atom in our tests against measurement. So it makes the real CuCl, CuBr and CuI unstable, and halides with less Cu too stable.", "r²SCAN+rVV10 can choose the wrong magnetic order, or give one to a crystal that really has none."], "caution": "The crystal's structure or ground state is in some doubt; see the notes after the results.", "values": {"band_gap_eV": 3.13, "gap_type": "between opposite spins", "valence_top_at": "near k = (0.25, 0.25, −0.5)", "conduction_bottom_at": "zone-boundary point k = (−0.5, 0.5, 0.5)", "least_direct_gap_eV": 3.28, "least_direct_gap_at": "zone-boundary point k = (0, 0.5, 0)", "sizes_of_the_largest_moments_within_atomic_spheres_μB": {"Cu": 0.68, "Cl": 0.14}}, "structure": {"cell": {"a": 5.977, "b": 9.313, "c": 9.487, "alpha": 107.23, "beta": 106.52, "gamma": 97.24}, "sites": [["Cu", "2i", 0.226, 0.4094, 0.4933], ["C", "2i", 0.0781, 0.7237, 0.0279], ["C", "2i", 0.0588, 0.1897, 0.8755], ["C", "2i", 0.1333, 0.2767, 0.7768], ["C", "2i", 0.2754, 0.154, 0.9782], ["C", "2i", 0.415, 0.1224, 0.3925], ["N", "2i", 0.0347, 0.0863, 0.2844], ["N", "2i", 0.1086, 0.9605, 0.2363], ["N", "2i", 0.2292, 0.1914, 0.3844], ["N", "2i", 0.3432, 0.9759, 0.3], ["H", "2i", -0.0222, 0.2995, 0.7002], ["H", "2i", 0.044, 0.3835, 0.0577], ["H", "2i", 0.1401, 0.7902, 0.9633], ["H", "2i", 0.2312, 0.6967, 0.1015], ["H", "2i", 0.2299, 0.2124, 0.7076], ["H", "2i", 0.2211, 0.0827, 0.0409], ["H", "2i", 0.2534, 0.3879, 0.8546], ["H", "2i", 0.3765, 0.0948, 0.9095], ["H", "2i", 0.3913, 0.2631, 0.0646], ["H", "2i", 0.4028, 0.8194, 0.5357], ["Cl", "2i", 0.1663, 0.6264, 0.655], ["Cl", "2i", 0.4009, 0.5465, 0.3312]], "relaxed_in": "r²SCAN+rVV10", "starting_structure": "a measured one from the Crystallography Open Database"}, "ground_state": {"method": "r²SCAN+rVV10", "program": "dft", "energy_above_hull_meV_per_atom": 276, "band_gap_eV": 1.3, "magnetic_order": "ferromagnetic", "kind_of_order_is_decided_in_this_method": false}, "notes_on_the_results": {"notes": ["The valence top is in the majority spin, and the conduction bottom in the other.", "The remaining notes are on the crystal's structure and ground state.", "Its volume ends 7% smaller than in the measured structure from which it began. The calculation leaves out thermal and zero-point expansion.", "The magnetic order is undecided, since the lowest states are too close to rank with confidence."]}, "run_times": {"this_property": ["HSE06 single point with band energies (44 atoms, 16 k-points, bands at 4 k-points, spin-polarised): 69 s on 16 vCPUs (AMD EPYC)."]}}